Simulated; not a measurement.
{"formula": "Tl2CdSiSe4", "space_group": "I-42m", "property": "relaxed structure and formation energy", "method": {"name": "r²SCAN+rVV10", "program": "our DFT code"}, "notes": ["A learned potential took the relaxation's first steps, and DFT finished it. No distortion of lower symmetry was looked for, except any that an order of spins or orbitals brings, so the crystal may be unstable against one.", "The values with spin–orbit coupling rest on a further run, with no atom moved. All the others leave it out. In our tests on six compounds, our DFT code and VASP differed by 0.01 eV per atom on average in the coupling's effect on the formation energy.", "The hull is built from a list of measured and predicted phases of these elements, in the same method. Most of those were relaxed by a learned potential and then loosely by DFT, which in a few left the potential's cell as it was.", "Without spin–orbit coupling, which lowers free atoms of Tl, Pb, Bi and Po, the cohesive energy is too high.", "Our list of phases has no other structure of this formula, so none was compared.", "Without spin–orbit coupling, a narrow gap in r²SCAN+rVV10 of a compound of Sb, Te, Hg or Tl can be too wide as well as too narrow.", "With spin–orbit coupling a gap in r²SCAN+rVV10 is usually too narrow, so it needn't be nearer the real one than the gap without."], "values": {"formation_energy_eV_per_atom": -0.602, "energy_above_hull_meV_per_atom": 0, "cohesive_energy_eV_per_atom": 3.31, "band_gap_eV": 1.05, "gap_is_direct": true, "least_direct_gap_eV": 1.05, "density_g_per_cm3": 6.74, "volume_Å3_per_atom": 26.64, "magnetic_order": "none", "formation_energy_with_spin_orbit_eV_per_atom": -0.564, "band_gap_with_spin_orbit_eV": 0.83, "least_direct_gap_with_spin_orbit_eV": 0.83, "dimensions_of_bonding": 3, "is_polar": false, "nearest_neighbours_Å": {"Si–Se": 2.3, "Cd–Se": 2.68, "Tl–Se": 3.3}, "neighbours": {"Tl": "8 Se (4 at 3.30 and 4 at 3.57 Å) and 2 Tl at 3.34 Å", "Cd": "4 Se at 2.68 Å [CdSe₄, with angles of 87 and 122°]", "Si": "4 Se at 2.30 Å [SiSe₄ tetrahedron]", "Se": "1 Si at 2.30 Å, 1 Cd at 2.68 Å (Si–Se–Cd 84°) and 4 Tl (2 at 3.30 and 2 at 3.57 Å)"}, "shortest_distances_of_other_pairs_Å": {"Cd–Si": 3.34, "Tl–Cd": 4.0, "Tl–Si": 4.0}, "lowest_mixture_of_other_formulas": [{"formula": "Tl2SiSe3", "space_group": "P-1", "share_of_atoms": 0.75, "formation_energy_eV_per_atom": -0.548, "structure_is_from": "the Materials Project"}, {"formula": "CdSe", "space_group": "P6_3mc", "share_of_atoms": 0.25, "formation_energy_eV_per_atom": -0.726, "structure_is_from": "the Materials Project"}], "energy_above_that_mixture_meV_per_atom": -9}, "structure": {"cell": {"a": 7.991, "c": 6.676}, "sites": [["Tl", "4c", 0, 0.5, 0], ["Cd", "2a", 0, 0, 0], ["Si", "2b", 0, 0, 0.5], ["Se", "8i", 0.1622, 0.1622, 0.2918]], "relaxed_in": "r²SCAN+rVV10", "before_relaxation": {"source": "a calculated one, made by putting other elements into a structure from the Materials Project or the Crystallography Open Database and relaxing it with the learned potential PET-OMat", "space_group": "I-42m", "cell": {"a": 8.189, "c": 6.821}, "sites": [["Tl", "4c", 0, 0.5, 0], ["Cd", "2a", 0, 0, 0], ["Si", "2b", 0, 0, 0.5], ["Se", "8i", 0.159, 0.159, 0.293]]}}, "notes_on_the_results": {"notes": ["Through its 8 Se, Tl shares faces with 2 Tl, edges with 4 Tl, 2 Cd and 2 Si, and corners with 8 Tl, 4 Cd and 4 Si. Through its 4 Se, Cd shares edges with 4 Tl and 2 Si, and corners with 8 Tl. Through its 4 Se, Si shares edges with 4 Tl and 2 Cd, and corners with 8 Tl.", "The formation energy is relative to hcp Tl, hcp Cd, diamond Si and trigonal Se.", "The relaxed crystal is itself among the listed phases, one from Alexandria.", "No moments survive from a start with parallel spins.", "The band gap is direct, at the zone-boundary point k = (1, 0, 0). Here k is in the reciprocal axes of the conventional cell."], "on_the_method": {"known_error": "On compounds with a large volume per atom in our tests, it missed measured formation enthalpies by 0.06 eV per atom and volumes by 1.7% on average. Its competing phases and elements may have used any of our builds. Put on one zero, their energies agreed within 0.13 meV per atom in nine of ten, but about one magnetic run in fifty ended in another state."}}, "run_times": {"relaxation_and_ground_state": ["The learned potential PET-MAD, first guess at the structure, which DFT may not use (8 atoms): 11 s on 4 vCPUs (Intel Xeon).", "Our DFT code, r²SCAN+rVV10 single point, 2 runs (8 atoms): 5 s (3×3×3 k-mesh) and 10 s (45 k-points, spin-polarised) on 4 vCPUs.", "Our DFT code, r²SCAN+rVV10 relaxation (8 atoms, 45 k-points, 6 steps): 15 s on 4 vCPUs (AMD EPYC).", "Our DFT code, r²SCAN+rVV10 relaxation (8 atoms, 192 k-points, 4 steps): 6 s on 16 vCPUs (AMD EPYC).", "Our DFT code, r²SCAN+rVV10 single point with band energies, 2 runs (8 atoms, 45 k-points): 9 s (bands at 15 k-points) and 10 s (bands at 36 k-points) on 4 vCPUs (AMD EPYC).", "Our DFT code, r²SCAN+rVV10+SOC single point with band energies, 2 runs (8 atoms, 3×3×3 k-mesh): 5 s (bands at 11 k-points) and 6 s (with a search for the band edges over many further k-points) on 16 vCPUs (AMD EPYC).", "Together these used 8.5 vCPU-minutes."]}}